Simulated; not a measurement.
{"formula": "LiCa3OsO6", "space_group": "R-3c", "property": "magnetic ordering temperature, exchange couplings and magnons", "method": {"name": "r²SCAN linear response, with a classical Monte Carlo", "program": "The DFT code and UppASD 6.0.2", "known_error": "On insulators it came within a fifth of the measured ordering temperature for 10 of 16 in our first test, but within a quarter for only 3 of 11 in a second, where it gave 0.5 to 5 times the measured one."}, "notes": ["The spins are turned slightly, with all the electrons free to relax, and the energy is mapped on E = −Σ J e·e over pairs of unit vectors, so a positive J favours parallel spins.", "The magnons are from linear spin-wave theory without anisotropy.", "The response is on a k-mesh of 108 points, with 232 empty bands and a smearing of 0.05 eV.", "The Curie–Weiss temperature is much rougher than an ordering temperature, and can have the wrong sign where couplings compete.", "A coupling's neighbours are the number of such pairs that an atom of its first site has, on average.", "With the same couplings, quantum spins S would have mean-field and Curie–Weiss temperatures (S + 1)/S times as large as these classical ones.", "The values leave out spin–orbit coupling.", "The remaining notes are on the crystal's structure and ground state.", "With spin–orbit coupling a gap in r²SCAN is usually too narrow, so it needn't be nearer the real one than the gap without.", "The magnetic orders were compared without spin–orbit coupling, which is strong on Os, and can change which is lowest.", "r²SCAN can choose the wrong magnetic order, or give one to a crystal that really has none."], "caution": "The crystal's structure or ground state is in some doubt; see the notes after the results.", "structure": {"cell": {"a": 9.254, "c": 10.747}, "sites": [["Li", "6a", 0, 0, 0.25], ["Ca", "18e", 0.3542, 0, 0.25], ["Os", "6b", 0, 0, 0], ["O", "36f", 0.0288, 0.1847, 0.3936]], "relaxed_in": "r²SCAN", "starting_structure": "a measured one from the Crystallography Open Database"}, "values": {"neel_temperature_K": 117, "mean_field_temperature_K": 162, "curie_weiss_temperature_K": -193, "model_keeps_the_order": true, "magnon_bandwidth_meV": 30, "fastest_magnon_speed_km_per_s": 18, "slowest_magnon_speed_km_per_s": 12, "mean_spins_with_what_they_induce_μB": {"Os": 2.89}, "chief_couplings": [{"pair": "Os–Os", "distance_Å": 5.37, "neighbours": 2, "spins": "opposed", "J_meV": -10.7}, {"pair": "Os–Os", "distance_Å": 5.64, "neighbours": 6, "spins": "opposed", "J_meV": -4.1}, {"pair": "Os–Os", "distance_Å": 6.43, "neighbours": 6, "spins": "parallel", "J_meV": -0.7}]}, "ground_state": {"method": "r²SCAN", "program": "dft", "energy_above_hull_meV_per_atom": 0, "magnetic_order": "antiferromagnetic"}, "notes_on_the_results": {"notes": ["In this calculation it is an insulator. The moment on O (0.11 μB) counts as induced, and not as a spin.", "All of one atom's couplings add up to: Os +42.0 meV. In such a sum each counts as positive where it favours this order. The model fades them out between 7 and 14 Å, and each sum is of the faded ones, though the chief couplings are given whole. In the model, parallel spins lie 46 meV per spin above this order, with the structure held.", "In the model this order is stable against every small turn, so no spiral, canting or other order lies lower.", "The remaining notes are on the crystal's structure and ground state.", "Without a U, the gap in r²SCAN of a compound with moments on an open d shell can be several times too narrow."]}, "run_times": {"this_property": ["r²SCAN single point (22 atoms, 54 k-points, spin-polarised, light settings): 18 s on 4 vCPUs (AMD EPYC).", "r²SCAN single point with exchange couplings (22 atoms, 108 k-points, spin-polarised): 2.0 min on 16 vCPUs (AMD EPYC).", "UppASD, classical Heisenberg Monte Carlo temperature scan with the model's ground state and spin waves (2 spins and 76 couplings per cell, supercells of some thousands of spins): 35 s on 16 vCPUs (AMD EPYC).", "Together these used 42 vCPU-minutes."]}}